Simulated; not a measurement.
{"formula": "CuP2O6", "space_group": "C2/c", "property": "effective masses", "method": {"name": "r²SCAN without spin–orbit coupling or phonons, as the bare bands' conductivity masses, averaged over each edge's carriers at 300 K", "program": "The DFT code and BoltzTraP2 26.3.1"}, "notes": ["A carrier's mass is the harmonic mean over directions.", "The distance to the next band is the least at one k-point, among the states within 0.1 eV of the edge.", "The moments are held in their order, which a real crystal may have lost at 300 K. Another order, even of nearly the same energy, can halve or double a heavy mass.", "Values are capped at 50 mₑ. A heavier mass is only rough, and the interpolation's noise can make it far too light.", "Coordinates of k are in the reciprocal axes of the conventional cell.", "The remaining notes are on the crystal's structure and ground state.", "A crystal with this formula and space group has been made, but this one began from another, predicted structure, and needn't have the same arrangement of atoms.", "r²SCAN can choose the wrong magnetic order, or give one to a crystal that really has none."], "caution": "Some of these results are doubtful; see the notes after them.", "structure": {"cell": {"a": 9.923, "b": 8.854, "c": 4.956, "beta": 110.79}, "sites": [["Cu", "4e", 0, 0.1109, 0.25], ["P", "8f", 0.2144, 0.4068, 0.2427], ["O", "8f", 0.1228, 0.0803, 0.6453], ["O", "8f", 0.1483, 0.2554, 0.1827], ["O", "8f", 0.153, 0.4927, 0.4586]], "relaxed_in": "r²SCAN", "starting_structure": "a calculated one from the Materials Project"}, "values": {"electron_mass_mₑ": 8.4, "electron_masses_by_direction_mₑ": {"along a": 5.1, "along b": 6.7, "normal to the ab plane": "over 50"}, "electron_density_of_states_mass_mₑ": 11, "effective_density_of_conduction_states_at_300_K_per_cm3": 9.3e+20, "conduction_bottom_at": "Γ", "distance_to_the_next_conduction_band_of_its_spin_eV": 3.76, "hole_mass_mₑ": 2.9, "hole_masses_by_direction_mₑ": {"along a": 1.7, "along b": 2.4, "normal to the ab plane": "over 50"}, "hole_density_of_states_mass_mₑ": 4.6, "effective_density_of_valence_states_at_300_K_per_cm3": 2.4e+20, "valence_top_at": "zone-boundary point k = (1, 0, 0)", "distance_to_the_next_valence_band_of_its_spin_eV": 0.56}, "ground_state": {"method": "r²SCAN", "program": "dft", "energy_above_hull_meV_per_atom": 14, "magnetic_order": "antiferromagnetic", "kind_of_order_is_decided_in_this_method": false}, "notes_on_the_results": {"notes": ["Electrons, whose edge lies at Γ: 5.07 mₑ along a, 6.69 along b and 97 normal to the ab plane, with a harmonic mean of 8.40. Their density-of-states mass, with all bands and valleys, is 11.2 mₑ. At the edge's own wavevector, the next band of its spin lies 3.76 eV higher. Among the states within 0.1 eV of the edge, that vertical distance is no smaller.", "Holes, whose edge lies at the zone-boundary point k = (1, 0, 0): 1.71 mₑ along a, 2.35 along b and 60 normal to the ab plane, with a harmonic mean of 2.92. Their density-of-states mass, with all bands and valleys, is 4.57 mₑ. At the edge's own wavevector, the next band of its spin lies 0.56 eV lower. Among the states within 0.1 eV of the edge, that vertical distance is no smaller.", "HSE06 puts the conduction bottom at zone-boundary point k = (0, 0, 0.5), so the electrons' masses may differ from these.", "The gap of these bands, 0.92 eV, is well under HSE06's, 3.88, but HSE06 can overstate the gaps of such compounds, so either may be the nearer.", "The remaining notes are on the crystal's structure and ground state.", "The crystal lies 14 meV per atom above another structure of this formula, a measured one (COD 1007060) in space group C2/c too but with its atoms arranged differently.", "The magnetic order is undecided, since the lowest states are too close to rank with confidence.", "The gap depends on the order: in r²SCAN and on the same k-points, another state, with a net moment of 1.0 μB per formula unit, has a gap that is 0.26 eV narrower.", "Without a U, the gap in r²SCAN of a compound with moments on an open d shell can be several times too narrow."], "on_the_method": {"known_error": "We have no test on magnets or on bands as narrow as its electrons', whose masses depend strongly on the functional, and whose real carriers often hop as small polarons."}}, "run_times": {"this_property": ["r²SCAN single point with band energies, 4 runs (18 atoms, 196 k-points, spin-polarised): from 27 s (bands at 84 k-points) to 61 s (bands at 320 k-points) on 16 vCPUs (AMD EPYC), summing to 3.2 min.", "BoltzTraP2, band interpolation and Boltzmann transport (18 atoms, 4 bands, 345 irreducible k-points): 4 s on 4 vCPUs (Intel Xeon).", "Together these used 51 vCPU-minutes."]}}